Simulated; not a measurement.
{"formula": "Na2CaPuSe4", "space_group": "P2/m", "property": "relaxed structure and formation energy", "method": {"name": "r²SCAN+rVV10", "program": "dft", "known_error": "On compounds of Pa to Cm in our tests, with or without rVV10, it missed over 50 measured formation enthalpies by 0.07 to 0.08 eV per atom and 147 volumes by 2.2% on average."}, "notes": ["A learned potential took the relaxation's first steps, and DFT finished it. No distortion of lower symmetry was looked for, except any that an order of spins or orbitals brings, so the crystal may be unstable against one.", "The values with spin–orbit coupling rest on a further run, with no atom moved and the spins started along c. All the others leave it out. With Pa to Cm we haven't tested the coupling's effect on the formation energy against measurement, and it can differ much between functionals and between programs.", "The hull is built from a list of measured and predicted phases of these elements, in the same method. Most of those were relaxed by a learned potential and then loosely by DFT, which in a few left the potential's cell as it was.", "In our tests the cohesive energies of Th to Cm missed by up to 1 eV per atom.", "The density takes Pu's mass number as 244.", "A label such as Na1 counts that element's sites, in the structure's order.", "The formation energy is relative to bcc Na, fcc Ca, distorted δ-Pu (not its usual form, antiferromagnetic in r²SCAN+rVV10, unlike the real metal) and trigonal Se.", "Our list of phases has no other structure of this formula, so none was compared.", "A partly filled 5f shell has several states in r²SCAN, and a calculation can end in one that is up to 0.1 eV per atom above the lowest, with another gap and another ranking of the magnetic orders.", "The moments on plutonium are the spins alone, without the orbital moment, which opposes the spin and is usually as large or larger. The real moments on plutonium, and their order, may be quite different, or they may vanish. With five 5f electrons plutonium's real moment is about 1 μB at most, and with six it is zero, so a larger spin here doesn't mean a larger real moment.", "Plutonium has no stable isotope, so this crystal is radioactive.", "r²SCAN+rVV10 can choose the wrong magnetic order, or give one to a crystal that really has none."], "structure": {"cell": {"a": 7.179, "b": 4.196, "c": 7.215, "beta": 109.13}, "sites": [["Na", "1a", 0, 0, 0], ["Na", "1e", 0.5, 0.5, 0], ["Ca", "1f", 0, 0.5, 0.5], ["Pu", "1g", 0.5, 0, 0.5], ["Se", "2m", 0.2575, 0, 0.7337], ["Se", "2n", 0.2657, 0.5, 0.2678]], "relaxed_in": "r²SCAN+rVV10", "before_relaxation": {"source": "a calculated one from the Alexandria database", "space_group": "P2/m", "cell": {"a": 7.248, "b": 4.223, "c": 7.336, "beta": 109.04}, "sites": [["Na", "1a", 0, 0, 0], ["Na", "1e", 0.5, 0.5, 0], ["Ca", "1f", 0, 0.5, 0.5], ["Pu", "1g", 0.5, 0, 0.5], ["Se", "2m", 0.2576, 0, 0.7305], ["Se", "2n", 0.2682, 0.5, 0.2721]]}}, "values": {"formation_energy_eV_per_atom": -1.725, "energy_above_hull_meV_per_atom": 12, "cohesive_energy_eV_per_atom": 4.1, "band_gap_eV": 0.75, "gap_is_direct": false, "least_direct_gap_eV": 0.82, "density_g_per_cm3": 5.22, "volume_Å3_per_atom": 25.67, "magnetic_order": "antiferromagnetic", "kind_of_order_is_decided_in_this_method": true, "net_moment_μB_per_formula_unit": 0.0, "formation_energy_with_spin_orbit_eV_per_atom": -1.734, "band_gap_with_spin_orbit_eV": 0.66, "dimensions_of_bonding": 3, "is_polar": false, "nearest_neighbours_Å": {"Pu–Se": 2.79, "Ca–Se": 2.92, "Na–Se": 2.95}, "neighbours": {"Na1": "6 Se (4 at 3.06 and 2 at 3.07 Å) [NaSe₆ octahedron, angles 87 to 93°]", "Na2": "6 Se (2 at 2.95 and 4 at 2.99 Å) [NaSe₆ octahedron, angles 85 to 95°]", "Ca": "6 Se (2 at 2.92 and 4 at 2.94 Å) [CaSe₆ octahedron, angles 86 to 94°]", "Pu": "6 Se (2 at 2.79 and 4 at 2.86 Å) [PuSe₆ octahedron, angles 86 to 94°]", "Se1": "1 Pu at 2.79 Å, 2 Ca at 2.94 Å and 3 Na (2 at 2.99 and 1 at 3.07 Å)", "Se2": "2 Pu at 2.86 Å, 1 Ca at 2.92 Å and 3 Na (1 at 2.95 and 2 at 3.06 Å)"}, "lowest_mixture_of_other_formulas": [{"formula": "Na2PuSe3", "space_group": "C2/m", "share_of_atoms": 0.75, "formation_energy_eV_per_atom": -1.537, "structure_is_from": "Alexandria"}, {"formula": "CaSe", "space_group": "Fm-3m", "share_of_atoms": 0.25, "formation_energy_eV_per_atom": -2.337, "structure_is_from": "the Materials Project"}], "energy_above_that_mixture_meV_per_atom": 12}, "notes_on_the_results": {"notes": ["Through its 6 Se, Na1 shares edges with 6 Na, 4 Ca and 2 Pu, and corners with 6 Pu. Through its 6 Se, Na2 shares edges with 6 Na, 2 Ca and 4 Pu, and corners with 6 Ca. Through its 6 Se, Ca shares edges with 6 Na, 2 Ca and 4 Pu, and corners with 6 Na. Through its 6 Se, Pu shares edges with 6 Na, 4 Ca and 2 Pu, and corners with 6 Na.", "Its gap is called direct or indirect in the zone of the magnetic cell, which is twice as large as the crystal's primitive cell and folds its bands. r²SCAN puts the filled 5f levels of plutonium too high and the empty ones too low, so the real gap may be much wider than r²SCAN's."]}, "run_times": {"relaxation_and_ground_state": ["The learned potential PET-OMat, first guess at the structure, which DFT may not use (8 atoms): 11 s on 4 vCPUs (AMD EPYC).", "r²SCAN+rVV10 single point, 4 runs (8 atoms, spin-polarised): from 81 s to 95 s (both of those: 96 k-points, light settings) on 4 vCPUs (Intel Xeon), summing to 5.9 min.", "r²SCAN+rVV10 single point, 11 runs (spin-polarised): from 21 s (16 atoms, 48 k-points, light settings) to 82 s (16 atoms, 120 k-points) on 16 vCPUs (Intel Xeon), summing to 8.3 min.", "r²SCAN+rVV10 relaxation (8 atoms, 96 k-points, spin-polarised, 6 steps): 2.2 min on 16 vCPUs (Intel Xeon).", "r²SCAN+rVV10 single point with band energies, 4 runs (16 atoms, spin-polarised): from 44 s (36 k-points, bands at 14 k-points) to 2.5 min (120 k-points, bands at 121 k-points) on 16 vCPUs (Intel Xeon), summing to 6.8 min.", "r²SCAN+rVV10+SOC single point with band energies (16 atoms, 36 k-points, bands at 14 k-points): 8.9 min on 16 vCPUs (Intel Xeon).", "Together these used 7.4 vCPU-hours."]}}